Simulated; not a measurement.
{"material": "amorphous Ga₀.₉Hf₀.₁O₁.₁₃N₀.₂₈ on In₂AsP", "family": "amorphous insulators on silicon, germanium and other cubic channels", "design": {"channel": "In2AsP", "host": "Ga", "guest": "Hf", "share": 0.1, "nitrogen": 0.2}, "what": "one cell of amorphous Ga₀.₉Hf₀.₁O₁.₁₃N₀.₂₈", "formula": "Ga46Hf5N14O58", "method": "Quenched from the melt with the learned potential PET-MAD, which also gave the vibrations, and relaxed with its cell in r²SCAN (our DFT code). The gap with vibrations is from one snapshot, so its difference from the gap at rest is noisy. A gap is at Γ. It passes over one filled level for every 20 anions, and up to as many empty ones that are spread over fewer than ten atoms. The optical permittivity is from r²SCAN in VASP.", "check_against_measurements": {"summary": "This method failed its check, against internal photoemission from one group on 12 channels and photoemission from seven groups on silicon. Between channels, a change in the insulator's conduction edge over the channel's valence edge was 0.68 eV off (root mean square), where 0.5 was allowed and predicting no change gives 0.70. A change of insulator was 0.69 eV off for electrons, against 0.64, and 0.87 for holes, against 0.92. Without silica, both were about twice as far off as predicting no change. Against internal photoemission, the conduction edges of insulators other than silica lay 0.5 eV too low on silicon, on average, and 0.5 eV too high on germanium. Barriers for holes were 0.7 eV too high on average, and Al₂O₃'s and HfO₂'s on silicon 0.9 to 2.3 eV too high. Nine of the alloy channels weren't compared, SiGe among them. The channel's gap, which the barrier for electrons subtracts, is unchecked, as are the density, the permittivity and the bonds.", "properties": {}}, "caveats": ["By our own rule, a cell is partly crystallised if its cations' strongest Bragg peak is over half a perfect crystal's. Glassy ones have 0.15 to 0.4 of it, and some lie between.", "The hybrid's gaps of these glasses can miss those of real films by about 2 eV either way. Silica's is 9.9 eV against a measured 8.9 (Afanas'ev and Stesmans, 2000)."], "quench_ps": 13.8, "partly_crystallised": false, "density_g_cm3": 5.49, "optical_permittivity_zz": 3.918, "gap_ev": {"r2scan": 2.236, "hse06": 3.199, "dielectric_dependent_pbe0": 3.974, "dielectric_dependent_pbe0_with_vibrations": 3.963}, "cations": {"Ga": {"anions_around": 4.217, "median_bond_angstrom": 1.893}, "Hf": {"anions_around": 6.2, "median_bond_angstrom": 2.102}}, "largest_force_left_ev_angstrom": 0.041, "structure_from_learned_potential": {"lattice_angstrom": [[11.664, 0.0, 0.0], [0.0, 11.664, 0.0], [0.0, 0.0, 11.664]], "sites_fractional": [["Ga", 0.3922, 0.4314, 0.4325], ["O", 0.613, 0.6964, 0.2693], ["O", 0.6663, 0.0002, 0.3727], ["O", 0.7289, 0.3423, 0.4447], ["Ga", 0.2273, 0.2912, 0.1336], ["Ga", 0.2919, 0.8581, 0.3836], ["O", 0.2171, 0.1356, 0.1331], ["Ga", 0.9813, 0.09, 0.2218], ["Ga", 0.9038, 0.5608, 0.2821], ["Ga", 0.0927, 0.4768, 0.518], ["Ga", 0.3649, 0.6367, 0.0917], ["O", 0.9113, 0.7195, 0.3023], ["O", 0.237, 0.2371, 0.646], ["O", 0.1519, 0.482, 0.6584], ["O", 0.9935, 0.412, 0.8905], ["Ga", 0.7044, 0.1826, 0.9851], ["Ga", 0.9557, 0.2065, 0.5448], ["O", 0.2234, 0.9505, 0.2725], ["Ga", 0.6431, 0.6185, 0.4093], ["Ga", 0.6973, 0.7889, 0.646], ["N", 0.1407, 0.1355, 0.8629], ["Ga", 0.1454, 0.4496, 0.8987], ["O", 0.4017, 0.3607, 0.575], ["O", 0.1396, 0.716, 0.7129], ["O", 0.8866, 0.0563, 0.8199], ["O", 0.7405, 0.8985, 0.8771], ["O", 0.5481, 0.1498, 0.5017], ["Hf", 0.5004, 0.3656, 0.1728], ["O", 0.6493, 0.137, 0.8273], ["O", 0.5522, 0.778, 0.9677], ["Hf", 0.9495, 0.3792, 0.0696], ["O", 0.8413, 0.4299, 0.2015], ["O", 0.6303, 0.4565, 0.2533], ["Ga", 0.8104, 0.5979, 0.7306], ["O", 0.6865, 0.1978, 0.2726], ["O", 0.6888, 0.9426, 0.6407], ["O", 0.8162, 0.3054, 0.9819], ["N", 0.1973, 0.8893, 0.5224], ["O", 0.1262, 0.3795, 0.0501], ["Ga", 0.2726, 0.3866, 0.6761], ["Ga", 0.6932, 0.1792, 0.4441], ["N", 0.4505, 0.872, 0.3818], ["N", 0.2869, 0.4396, 0.8288], ["Ga", 0.4938, 0.0919, 0.8179], ["Ga", 0.9347, 0.8334, 0.201], ["Ga", 0.9068, 0.7089, 0.4745], ["Hf", 0.5553, 0.6291, 0.8813], ["Ga", 0.6903, 0.4194, 0.9524], ["Ga", 0.505, 0.8233, 0.2385], ["Ga", 0.8388, 0.6553, 0.9962], ["O", 0.403, 0.2183, 0.8603], ["O", 0.0697, 0.0869, 0.3634], ["O", 0.9522, 0.5676, 0.0744], ["N", 0.8714, 0.9754, 0.26], ["O", 0.4305, 0.333, 0.3182], ["Ga", 0.2271, 0.1129, 0.3173], ["O", 0.4987, 0.5499, 0.453], ["O", 0.2298, 0.5822, 0.1537], ["Ga", 0.0417, 0.7268, 0.8299], ["Ga", 0.395, 0.8611, 0.964], ["O", 0.3633, 0.3416, 0.0691], ["N", 0.7446, 0.0474, 0.0506], ["O", 0.6098, 0.2966, 0.0491], ["O", 0.2406, 0.4827, 0.4283], ["Ga", 0.1841, 0.5797, 0.312], ["Ga", 0.7134, 0.0295, 0.2117], ["O", 0.9405, 0.2503, 0.7027], ["Ga", 0.5037, 0.0162, 0.4218], ["Ga", 0.3014, 0.994, 0.5817], ["N", 0.6984, 0.5769, 0.0138], ["O", 0.9361, 0.8765, 0.4781], ["O", 0.2242, 0.7157, 0.376], ["O", 0.8546, 0.7997, 0.0637], ["Ga", 0.8966, 0.3813, 0.7707], ["O", 0.8896, 0.4844, 0.6444], ["Ga", 0.3945, 0.199, 0.5586], ["O", 0.1989, 0.2795, 0.2928], ["Ga", 0.1567, 0.0614, 0.0027], ["Ga", 0.741, 0.0166, 0.7657], ["N", 0.832, 0.1222, 0.4947], ["Ga", 0.0528, 0.3398, 0.3178], ["Hf", 0.8908, 0.9478, 0.9624], ["O", 0.3861, 0.6183, 0.9384], ["O", 0.9769, 0.2496, 0.1972], ["Ga", 0.1745, 0.7256, 0.5509], ["O", 0.8392, 0.7198, 0.6209], ["Ga", 0.6273, 0.5879, 0.1571], ["Ga", 0.4697, 0.6464, 0.5783], ["O", 0.2459, 0.9323, 0.0061], ["Ga", 0.0192, 0.1216, 0.7622], ["N", 0.9906, 0.3514, 0.4699], ["Ga", 0.8252, 0.9817, 0.4225], ["O", 0.0491, 0.635, 0.5006], ["O", 0.7602, 0.4519, 0.8105], ["O", 0.3405, 0.8073, 0.8267], ["O", 0.0157, 0.8645, 0.8893], ["Ga", 0.7384, 0.3457, 0.2835], ["O", 0.0492, 0.0844, 0.6052], ["O", 0.3187, 0.6795, 0.6005], ["Ga", 0.0626, 0.9757, 0.4893], ["O", 0.6049, 0.7199, 0.5345], ["O", 0.6021, 0.9189, 0.1601], ["O", 0.4745, 0.5357, 0.1408], ["N", 0.3784, 0.792, 0.1291], ["Ga", 0.2287, 0.8608, 0.1446], ["O", 0.5401, 0.4488, 0.8997], ["O", 0.0115, 0.0297, 0.0727], ["N", 0.0498, 0.4979, 0.2795], ["Ga", 0.0973, 0.6338, 0.0811], ["O", 0.465, 0.6075, 0.7316], ["O", 0.6763, 0.6812, 0.7644], ["Ga", 0.63, 0.9218, 0.9979], ["O", 0.0858, 0.7812, 0.1448], ["Hf", 0.2964, 0.6545, 0.7839], ["O", 0.4922, 0.9898, 0.9382], ["Ga", 0.4045, 0.3694, 0.9114], ["O", 0.9031, 0.6513, 0.8502], ["Ga", 0.2722, 0.1585, 0.7794], ["Ga", 0.8444, 0.4371, 0.4989], ["N", 0.8032, 0.5742, 0.4201], ["O", 0.1393, 0.6213, 0.924], ["N", 0.334, 0.0921, 0.4463], ["N", 0.3897, 0.0735, 0.689]]}, "structure_after_r2scan": {"lattice_angstrom": [[11.725, -0.038, 0.11], [-0.038, 11.658, -0.14], [0.11, -0.14, 11.561]], "sites_fractional": [["Ga", 0.3897, 0.4329, 0.4311], ["O", 0.6155, 0.6991, 0.2716], ["O", 0.666, 0.9991, 0.3757], ["O", 0.7265, 0.3448, 0.4459], ["Ga", 0.2251, 0.2894, 0.1306], ["Ga", 0.2912, 0.8579, 0.3822], ["O", 0.2195, 0.1334, 0.1301], ["Ga", 0.9799, 0.0901, 0.2229], ["Ga", 0.9039, 0.5604, 0.2783], ["Ga", 0.0889, 0.4783, 0.5211], ["Ga", 0.3637, 0.6381, 0.093], ["O", 0.913, 0.7198, 0.3012], ["O", 0.2398, 0.2334, 0.6483], ["O", 0.1458, 0.4753, 0.662], ["O", 0.9933, 0.4147, 0.8917], ["Ga", 0.7054, 0.1817, 0.9867], ["Ga", 0.9551, 0.2076, 0.5455], ["O", 0.2248, 0.9512, 0.2742], ["Ga", 0.6449, 0.6161, 0.4081], ["Ga", 0.6991, 0.788, 0.6486], ["N", 0.1418, 0.131, 0.8626], ["Ga", 0.1452, 0.45, 0.8989], ["O", 0.3986, 0.3632, 0.573], ["O", 0.143, 0.7129, 0.714], ["O", 0.8894, 0.0555, 0.819], ["O", 0.742, 0.898, 0.8732], ["O", 0.5475, 0.1532, 0.5024], ["Hf", 0.4962, 0.3702, 0.1699], ["O", 0.6505, 0.1362, 0.8284], ["O", 0.5531, 0.778, 0.9665], ["Hf", 0.9488, 0.3771, 0.0695], ["O", 0.839, 0.4272, 0.2019], ["O", 0.6275, 0.4585, 0.2536], ["Ga", 0.8117, 0.5991, 0.7303], ["O", 0.6902, 0.195, 0.2749], ["O", 0.692, 0.9413, 0.6388], ["O", 0.8158, 0.305, 0.9808], ["N", 0.1952, 0.8904, 0.5228], ["O", 0.1252, 0.3761, 0.0483], ["Ga", 0.2694, 0.3855, 0.675], ["Ga", 0.6937, 0.1819, 0.4468], ["N", 0.4489, 0.8723, 0.3856], ["N", 0.2868, 0.4402, 0.8279], ["Ga", 0.4951, 0.0912, 0.8173], ["Ga", 0.9335, 0.8351, 0.2011], ["Ga", 0.9082, 0.7096, 0.4735], ["Hf", 0.5549, 0.6264, 0.8804], ["Ga", 0.6898, 0.4178, 0.9519], ["Ga", 0.5059, 0.8234, 0.2401], ["Ga", 0.8379, 0.6537, 0.9985], ["O", 0.4037, 0.2182, 0.8609], ["O", 0.0688, 0.0868, 0.3622], ["O", 0.9492, 0.569, 0.08], ["N", 0.8696, 0.9764, 0.2618], ["O", 0.4292, 0.3311, 0.3158], ["Ga", 0.2272, 0.1146, 0.3164], ["O", 0.4982, 0.5499, 0.4498], ["O", 0.2279, 0.5837, 0.153], ["Ga", 0.0432, 0.7243, 0.8318], ["Ga", 0.3988, 0.8607, 0.9653], ["O", 0.3602, 0.3456, 0.0681], ["N", 0.7452, 0.0473, 0.0508], ["O", 0.6093, 0.2962, 0.0512], ["O", 0.2386, 0.4828, 0.4283], ["Ga", 0.1824, 0.5773, 0.3128], ["Ga", 0.7148, 0.0289, 0.2133], ["O", 0.9448, 0.2519, 0.7054], ["Ga", 0.5054, 0.0166, 0.4228], ["Ga", 0.2995, 0.9975, 0.5789], ["N", 0.6976, 0.5761, 0.0135], ["O", 0.9342, 0.8783, 0.478], ["O", 0.2262, 0.7141, 0.3763], ["O", 0.8543, 0.8011, 0.063], ["Ga", 0.8985, 0.3846, 0.7708], ["O", 0.891, 0.4851, 0.6432], ["Ga", 0.3953, 0.2011, 0.5573], ["O", 0.1973, 0.2799, 0.2915], ["Ga", 0.1561, 0.0556, 0.0008], ["Ga", 0.7446, 0.0178, 0.7643], ["N", 0.8284, 0.1248, 0.5012], ["Ga", 0.0516, 0.3398, 0.316], ["Hf", 0.8913, 0.9469, 0.9599], ["O", 0.3861, 0.6168, 0.9387], ["O", 0.9764, 0.2485, 0.1951], ["Ga", 0.1769, 0.7269, 0.5517], ["O", 0.8411, 0.7208, 0.6223], ["Ga", 0.6261, 0.5891, 0.1578], ["Ga", 0.4705, 0.6481, 0.5769], ["O", 0.2477, 0.9296, 0.0053], ["Ga", 0.0215, 0.123, 0.7614], ["N", 0.9891, 0.3517, 0.4693], ["Ga", 0.823, 0.9829, 0.4266], ["O", 0.0494, 0.636, 0.5022], ["O", 0.7609, 0.4513, 0.8101], ["O", 0.3446, 0.8051, 0.8275], ["O", 0.0182, 0.8654, 0.8867], ["Ga", 0.7323, 0.3462, 0.2829], ["O", 0.0484, 0.0866, 0.6022], ["O", 0.3197, 0.6785, 0.5999], ["Ga", 0.0623, 0.9749, 0.4864], ["O", 0.6073, 0.7194, 0.5353], ["O", 0.6018, 0.9197, 0.1607], ["O", 0.4727, 0.5404, 0.144], ["N", 0.3791, 0.7944, 0.1306], ["Ga", 0.2288, 0.861, 0.1442], ["O", 0.5401, 0.4465, 0.9004], ["O", 0.0106, 0.0277, 0.0722], ["N", 0.0488, 0.4965, 0.2774], ["Ga", 0.0957, 0.6339, 0.0845], ["O", 0.4651, 0.6059, 0.7298], ["O", 0.6767, 0.6786, 0.7641], ["Ga", 0.6312, 0.9225, 0.9968], ["O", 0.0851, 0.7839, 0.144], ["Hf", 0.2976, 0.653, 0.7841], ["O", 0.4947, 0.9902, 0.9377], ["Ga", 0.4024, 0.3714, 0.9093], ["O", 0.9039, 0.6503, 0.8512], ["Ga", 0.2748, 0.1565, 0.7809], ["Ga", 0.8448, 0.4378, 0.4963], ["N", 0.8044, 0.5742, 0.4196], ["O", 0.1381, 0.6217, 0.9254], ["N", 0.3337, 0.0945, 0.4442], ["N", 0.3924, 0.0716, 0.6871]]}, "run_times": ["r²SCAN and HSE06 on the channel's crystal in our DFT code (8 atoms): 118 s on 16 vCPUs (AMD EPYC).", "melt, quench and vibrations of the glass with PET-MAD, 6 runs (123 atoms): 2,699 to 3,093 s each on 4 vCPUs (AMD EPYC).", "r²SCAN relaxation of the glass in our DFT code, 6 runs (123 atoms): 178 to 800 s each on 16 vCPUs (AMD EPYC, Intel Xeon).", "levels of the glass in our DFT code, once with HSE06 and twice with dielectric-dependent PBE0, 6 runs (123 atoms): 485 to 1,873 s each on 16 vCPUs (AMD EPYC, Intel Xeon).", "melt and quench of the insulator on the channel with PET-MAD, 10 runs (277 atoms): 645 to 2,672 s each on 16 vCPUs (AMD EPYC, Intel Xeon).", "r²SCAN relaxation of the stack in our DFT code, 10 runs (277 atoms): 356 to 872 s each on 16 vCPUs (Intel Xeon)."]}